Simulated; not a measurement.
{"series": "HfO2 with 2n Al on cation sites and n anion vacancies, in a cell of 32 formula units, as a (001) film at 0% strain", "what_changes": "the number n", "about": "These values are gathered from the members' own records, and the series may have further members that aren't given here. A pair of members is compared in the methods that have both. The methods disagree on it if two put it in opposite orders, each by more than any stated margin, and it's otherwise too close to tell if one is within that margin. Signs are counted likewise. A percentage is null where the mean size is within the margin. Agreement between methods doesn't show that they're right.", "quantities": [{"quantity": "the monoclinic (P2₁/c) phase's energy over that of the polar phase in the film's named orientation, in meV per formula unit", "methods_and_checks": ["DFT, from structures that the learned potential PET-MAD proposed. Each semilocal functional has its own relaxations, and any other method is a single point on those of r²SCAN+rVV10. A film is a bulk cell, strained from its own composition's stress-free polar phase. This phase takes its lowest orientation on that plane in r²SCAN+rVV10, while the polar one that it's set against isn't turned. The other methods mostly keep that orientation, which needn't be their lowest. The nearest checks against measurements follow, for r²SCAN+rVV10. The tetragonal phase's energy over the monoclinic's at 0 K, against the heats of that change in hot HfO2 and ZrO2: 28% too high on 2 values (mark 30%); the change is 98% off. This missed our marks. Whether the dopants with which one lab found a high remanent polarisation (Y, La, Sr, Ba, Nd, Sm and Er) favour polar over monoclinic HfO2, at 6.25%, more than those with a low one (Al, Ga, In, Mg, Co and Ni): 42 of 42 pairs go the right way. This met our marks. The order within either group wasn't tested. Which way HfO2's phases move with more Y, Sr, Ba, Mg or Ce, against experiment: 5 of 6 go the right way. This met our marks. The wrong one is Mg's."], "members": [{"member": "n = 0 (Hf32O64)", "r²SCAN+rVV10": -38.9, "r²SCAN": -53.4, "PBEsol": -54.6, "LDA": -44.7, "HSE06": -58.1, "RPA@r²SCAN": -38.0}, {"member": "n = 1 (Hf30Al2O63)", "r²SCAN+rVV10": -30.8, "r²SCAN": -43.8, "PBEsol": -46.5, "LDA": -37.2, "HSE06": -50.8}, {"member": "n = 2 (Hf28Al4O62)", "note": "Its own record lists a doubt. Of two searches for the stress-free polar phase, before any neutral vacancy was added, the less distorted cell was kept, which lay 17% of the way to another phase or variant. The other, at 26%, was 27 meV per formula unit lower in r²SCAN+rVV10.", "r²SCAN": -50.4, "PBEsol": -61.4, "LDA": -59.8, "HSE06": -57.4}]}, {"quantity": "the tetragonal (P4₂/nmc) phase's energy over that of the polar phase in the film's named orientation, in meV per formula unit", "methods_and_checks": ["DFT, from structures that the learned potential PET-MAD proposed. Each semilocal functional has its own relaxations, and any other method is a single point on those of r²SCAN+rVV10. A film is a bulk cell, strained from its own composition's stress-free polar phase. This phase takes its lowest orientation on that plane in r²SCAN+rVV10, while the polar one that it's set against isn't turned. The other methods mostly keep that orientation, which needn't be their lowest. The nearest checks against measurements follow, for r²SCAN+rVV10. The tetragonal phase's energy over the monoclinic's at 0 K, against the heats of that change in hot HfO2 and ZrO2: 28% too high on 2 values (mark 30%); the change is 98% off. This missed our marks. Whether the dopants with which one lab found a high remanent polarisation (Y, La, Sr, Ba, Nd, Sm and Er) favour polar over monoclinic HfO2, at 6.25%, more than those with a low one (Al, Ga, In, Mg, Co and Ni): 42 of 42 pairs go the right way. This met our marks. The order within either group wasn't tested. Which way HfO2's phases move with more Y, Sr, Ba, Mg or Ce, against experiment: 5 of 6 go the right way. This met our marks. The wrong one is Mg's."], "members": [{"member": "n = 0 (Hf32O64)", "r²SCAN+rVV10": 85.8, "r²SCAN": 85.9, "PBEsol": 80.2, "LDA": 76.8, "HSE06": 81.2, "RPA@r²SCAN": 83.0}, {"member": "n = 1 (Hf30Al2O63)", "note": "Its own record lists a doubt. The cell that is listed as tetragonal is so only on average. It has distorted with the cell's own period, and only 46% of the Hf and Zr that could have eight bonds keep them. An undistorted tetragonal phase would lie higher.", "r²SCAN+rVV10": 25.4, "r²SCAN": 24.3, "PBEsol": 25.7, "LDA": 23.9, "HSE06": 21.0}, {"member": "n = 2 (Hf28Al4O62)", "note": "Its own record lists a doubt. Of two searches for the stress-free polar phase, before any neutral vacancy was added, the less distorted cell was kept, which lay 17% of the way to another phase or variant. The other, at 26%, was 27 meV per formula unit lower in r²SCAN+rVV10. The cell that is listed as tetragonal is so only on average. It has distorted with the cell's own period, and only 38% of the Hf and Zr that could have eight bonds keep them. An undistorted tetragonal phase would lie higher.", "r²SCAN": -40.0, "PBEsol": -40.1, "LDA": -45.3, "HSE06": -45.8}]}, {"quantity": "the best-oriented polar phase's energy over that of the polar phase in the film's named orientation, in meV per formula unit", "methods_and_checks": ["DFT, from structures that the learned potential PET-MAD proposed. Each semilocal functional has its own relaxations, and any other method is a single point on those of r²SCAN+rVV10. A film is a bulk cell, strained from its own composition's stress-free polar phase. This phase takes its lowest orientation on that plane in r²SCAN+rVV10, while the polar one that it's set against isn't turned. The other methods mostly keep that orientation, which needn't be their lowest. The nearest checks against measurements follow, for r²SCAN+rVV10. The tetragonal phase's energy over the monoclinic's at 0 K, against the heats of that change in hot HfO2 and ZrO2: 28% too high on 2 values (mark 30%); the change is 98% off. This missed our marks. Whether the dopants with which one lab found a high remanent polarisation (Y, La, Sr, Ba, Nd, Sm and Er) favour polar over monoclinic HfO2, at 6.25%, more than those with a low one (Al, Ga, In, Mg, Co and Ni): 42 of 42 pairs go the right way. This met our marks. The order within either group wasn't tested. Which way HfO2's phases move with more Y, Sr, Ba, Mg or Ce, against experiment: 5 of 6 go the right way. This met our marks. The wrong one is Mg's."], "members": [{"member": "n = 0 (Hf32O64)", "r²SCAN+rVV10": 0.0, "r²SCAN": 0.0, "PBEsol": 0.0, "LDA": 0.0, "HSE06": 0.0, "RPA@r²SCAN": 0.0}, {"member": "n = 1 (Hf30Al2O63)", "r²SCAN+rVV10": 0.0, "r²SCAN": 0.0, "PBEsol": 0.0, "LDA": 0.0, "HSE06": 0.0}, {"member": "n = 2 (Hf28Al4O62)", "note": "Its own record lists a doubt. Of two searches for the stress-free polar phase, before any neutral vacancy was added, the less distorted cell was kept, which lay 17% of the way to another phase or variant. The other, at 26%, was 27 meV per formula unit lower in r²SCAN+rVV10.", "r²SCAN+rVV10": 0.0, "r²SCAN": 0.0, "PBEsol": 0.0, "LDA": 0.0, "HSE06": 0.0}], "agreement": {"margin": 2.0, "all methods": {"on_each_member's_sign": {"agree": 0, "disagree": 0, "too_close_to_tell": 3}, "on_each_pair's_order": {"agree": 0, "disagree": 0, "too_close_to_tell": 3}}, "r²SCAN against r²SCAN+rVV10": {"on_each_member's_sign": {"agree": 0, "disagree": 0, "too_close_to_tell": 3}, "on_each_pair's_order": {"agree": 0, "disagree": 0, "too_close_to_tell": 3}, "mean_difference": 0.0, "mean_absolute_difference_as_percent_of_the_mean_size": null, "mean_absolute_difference_in_changes_between_members_as_percent_of_their_mean_size": null}, "PBEsol against r²SCAN+rVV10": {"on_each_member's_sign": {"agree": 0, "disagree": 0, "too_close_to_tell": 3}, "on_each_pair's_order": {"agree": 0, "disagree": 0, "too_close_to_tell": 3}, "mean_difference": 0.0, "mean_absolute_difference_as_percent_of_the_mean_size": null, "mean_absolute_difference_in_changes_between_members_as_percent_of_their_mean_size": null}, "LDA against r²SCAN+rVV10": {"on_each_member's_sign": {"agree": 0, "disagree": 0, "too_close_to_tell": 3}, "on_each_pair's_order": {"agree": 0, "disagree": 0, "too_close_to_tell": 3}, "mean_difference": 0.0, "mean_absolute_difference_as_percent_of_the_mean_size": null, "mean_absolute_difference_in_changes_between_members_as_percent_of_their_mean_size": null}, "HSE06 against r²SCAN+rVV10": {"on_each_member's_sign": {"agree": 0, "disagree": 0, "too_close_to_tell": 3}, "on_each_pair's_order": {"agree": 0, "disagree": 0, "too_close_to_tell": 3}, "mean_difference": 0.0, "mean_absolute_difference_as_percent_of_the_mean_size": null, "mean_absolute_difference_in_changes_between_members_as_percent_of_their_mean_size": null}}}, {"quantity": "the polar phase's gap, in eV", "methods_and_checks": ["DFT, from structures that the learned potential PET-MAD proposed. Each semilocal functional has its own relaxations, and any other method is a single point on those of r²SCAN+rVV10. A film is a bulk cell, strained from its own composition's stress-free polar phase. The gap counts a defect's level. The nearest checks against measurements follow. The HSE06 gap, against a film of Hf0.5Zr0.5O2: 6% too high on 1 value (mark 10%). This met our marks."], "members": [{"member": "n = 0 (Hf32O64)", "r²SCAN+rVV10": 4.97, "r²SCAN": 4.98, "PBEsol": 4.38, "LDA": 4.37, "HSE06": 6.14, "G₀W₀@r²SCAN": 6.47}, {"member": "n = 1 (Hf30Al2O63)", "r²SCAN+rVV10": 4.26, "r²SCAN": 4.3, "PBEsol": 3.78, "LDA": 3.76, "HSE06": 5.4}, {"member": "n = 2 (Hf28Al4O62)", "note": "Its own record lists a doubt. Of two searches for the stress-free polar phase, before any neutral vacancy was added, the less distorted cell was kept, which lay 17% of the way to another phase or variant. The other, at 26%, was 27 meV per formula unit lower in r²SCAN+rVV10.", "r²SCAN+rVV10": 4.34, "r²SCAN": 4.42, "PBEsol": 3.86, "LDA": 3.81, "HSE06": 5.5}], "agreement": {"margin": 0.03, "all methods": {"on_each_member's_sign": {"agree": 3, "disagree": 0}, "on_each_pair's_order": {"agree": 3, "disagree": 0}}, "r²SCAN against r²SCAN+rVV10": {"on_each_member's_sign": {"agree": 3, "disagree": 0}, "on_each_pair's_order": {"agree": 3, "disagree": 0}, "mean_difference": 0.0433, "mean_absolute_difference_as_percent_of_the_mean_size": 1.0, "mean_absolute_difference_in_changes_between_members_as_percent_of_their_mean_size": 9.9}, "PBEsol against r²SCAN+rVV10": {"on_each_member's_sign": {"agree": 3, "disagree": 0}, "on_each_pair's_order": {"agree": 3, "disagree": 0}, "mean_difference": -0.517, "mean_absolute_difference_as_percent_of_the_mean_size": 11.4, "mean_absolute_difference_in_changes_between_members_as_percent_of_their_mean_size": 15.5}, "LDA against r²SCAN+rVV10": {"on_each_member's_sign": {"agree": 3, "disagree": 0}, "on_each_pair's_order": {"agree": 3, "disagree": 0}, "mean_difference": -0.543, "mean_absolute_difference_as_percent_of_the_mean_size": 12.0, "mean_absolute_difference_in_changes_between_members_as_percent_of_their_mean_size": 14.1}, "HSE06 against r²SCAN+rVV10": {"on_each_member's_sign": {"agree": 3, "disagree": 0}, "on_each_pair's_order": {"agree": 3, "disagree": 0}, "mean_difference": 1.16, "mean_absolute_difference_as_percent_of_the_mean_size": 25.6, "mean_absolute_difference_in_changes_between_members_as_percent_of_their_mean_size": 4.2}}}, {"quantity": "the barrier to uniform reversal by the tetragonal structure, in meV per formula unit", "methods_and_checks": ["DFT, from structures that the learned potential PET-MAD proposed. Each semilocal functional has its own relaxations, and any other method is a single point on those of r²SCAN+rVV10. A film is a bulk cell, strained from its own composition's stress-free polar phase. A barrier is its top over the starting state, so it leaves out the larger climb from any lower structure on the way. Barriers have no measured values. The nearest checks against measurements follow, for r²SCAN+rVV10. The steepest slope of a uniform reversal's energy against its polarisation, on the route where it's least, against the coercive fields along c of (111) HfO2 films with Ce, Y or Zr: 7.7 times as large on 5 values (mark 50%). This missed our marks. Films switch by nuclei and moving walls."], "members": [{"member": "n = 0 (Hf32O64)", "r²SCAN+rVV10": 88.6, "r²SCAN": 87.1, "PBEsol": 82.9, "LDA": 83.2, "HSE06": 83.3, "RPA@r²SCAN": 88.2}, {"member": "n = 1 (Hf30Al2O63)", "note": "Its own record lists a doubt. In r²SCAN the band by the tetragonal structure settled on another way than in r²SCAN+rVV10, so its top (53.0 meV per formula unit) isn't counted as this route's barrier. In PBEsol the band by the tetragonal structure settled on another way than in r²SCAN+rVV10, so its top (58.5 meV per formula unit) isn't counted as this route's barrier.", "r²SCAN+rVV10": 59.5, "LDA": 60.8, "HSE06": 54.7}, {"member": "n = 2 (Hf28Al4O62)", "note": "No value, for a reason that its own record gives."}], "agreement": {"margin": 2.0, "all methods": {"on_each_member's_sign": {"agree": 2, "disagree": 0}, "on_each_pair's_order": {"agree": 1, "disagree": 0}}, "LDA against r²SCAN+rVV10": {"on_each_member's_sign": {"agree": 2, "disagree": 0}, "on_each_pair's_order": {"agree": 1, "disagree": 0}, "mean_difference": -2.05, "mean_absolute_difference_as_percent_of_the_mean_size": 4.5, "mean_absolute_difference_in_changes_between_members_as_percent_of_their_mean_size": 23.0}, "HSE06 against r²SCAN+rVV10": {"on_each_member's_sign": {"agree": 2, "disagree": 0}, "on_each_pair's_order": {"agree": 1, "disagree": 0}, "mean_difference": -5.05, "mean_absolute_difference_as_percent_of_the_mean_size": 6.8, "mean_absolute_difference_in_changes_between_members_as_percent_of_their_mean_size": 1.7}}}, {"quantity": "the barrier to uniform reversal across the cation planes, in meV per formula unit", "methods_and_checks": ["DFT, from structures that the learned potential PET-MAD proposed. Each semilocal functional has its own relaxations, and any other method is a single point on those of r²SCAN+rVV10. A film is a bulk cell, strained from its own composition's stress-free polar phase. A barrier is its top over the starting state, so it leaves out the larger climb from any lower structure on the way. Barriers have no measured values. The nearest checks against measurements follow, for r²SCAN+rVV10. The steepest slope of a uniform reversal's energy against its polarisation, on the route where it's least, against the coercive fields along c of (111) HfO2 films with Ce, Y or Zr: 7.7 times as large on 5 values (mark 50%). This missed our marks. Films switch by nuclei and moving walls."], "members": [{"member": "n = 0 (Hf32O64)", "r²SCAN+rVV10": 169.9, "r²SCAN": 184.3, "PBEsol": 172.6, "LDA": 168.7, "HSE06": 202.0, "RPA@r²SCAN": 181.5}, {"member": "n = 1 (Hf30Al2O63)", "r²SCAN+rVV10": 159.1, "r²SCAN": 174.5, "PBEsol": 157.6, "LDA": 151.5, "HSE06": 186.4}, {"member": "n = 2 (Hf28Al4O62)", "note": "Its own record lists a doubt. Of two searches for the stress-free polar phase, before any neutral vacancy was added, the less distorted cell was kept, which lay 17% of the way to another phase or variant. The other, at 26%, was 27 meV per formula unit lower in r²SCAN+rVV10. In r²SCAN, the reversed state of the route across the cation planes relaxed to a structure nearer to the monoclinic phase. In PBEsol, the reversed state of the route across the cation planes relaxed to a structure nearer to the monoclinic phase. In LDA, the reversed state of the route across the cation planes relaxed to a structure nearer to the monoclinic phase.", "r²SCAN+rVV10": 182.5, "HSE06": 216.3}], "agreement": {"margin": 2.0, "all methods": {"on_each_member's_sign": {"agree": 3, "disagree": 0}, "on_each_pair's_order": {"agree": 3, "disagree": 0}}, "HSE06 against r²SCAN+rVV10": {"on_each_member's_sign": {"agree": 3, "disagree": 0}, "on_each_pair's_order": {"agree": 3, "disagree": 0}, "mean_difference": 31.1, "mean_absolute_difference_as_percent_of_the_mean_size": 18.2, "mean_absolute_difference_in_changes_between_members_as_percent_of_their_mean_size": 27.8}, "r²SCAN against r²SCAN+rVV10": {"on_each_member's_sign": {"agree": 2, "disagree": 0}, "on_each_pair's_order": {"agree": 1, "disagree": 0}, "mean_difference": 14.9, "mean_absolute_difference_as_percent_of_the_mean_size": 9.1, "mean_absolute_difference_in_changes_between_members_as_percent_of_their_mean_size": 9.3}, "PBEsol against r²SCAN+rVV10": {"on_each_member's_sign": {"agree": 2, "disagree": 0}, "on_each_pair's_order": {"agree": 1, "disagree": 0}, "mean_difference": 0.6, "mean_absolute_difference_as_percent_of_the_mean_size": 1.3, "mean_absolute_difference_in_changes_between_members_as_percent_of_their_mean_size": 38.9}, "LDA against r²SCAN+rVV10": {"on_each_member's_sign": {"agree": 2, "disagree": 0}, "on_each_pair's_order": {"agree": 1, "disagree": 0}, "mean_difference": -4.4, "mean_absolute_difference_as_percent_of_the_mean_size": 2.7, "mean_absolute_difference_in_changes_between_members_as_percent_of_their_mean_size": 59.3}}}, {"quantity": "the barrier on the lowest free path found, in meV per formula unit", "methods_and_checks": ["DFT, from structures that the learned potential PET-MAD proposed. Each semilocal functional has its own relaxations, and any other method is a single point on those of r²SCAN+rVV10. A film is a bulk cell, strained from its own composition's stress-free polar phase. A barrier is its top over the starting state, so it leaves out the larger climb from any lower structure on the way. On a free path the rows of atoms needn't reverse in step, so its barrier depends on the cell's size. The main method is r²SCAN+rVV10. The other methods have only the saddle that is highest in the main one. Barriers have no measured values. The nearest checks against measurements follow, for r²SCAN+rVV10. The steepest slope of a uniform reversal's energy against its polarisation, on the route where it's least, against the coercive fields along c of (111) HfO2 films with Ce, Y or Zr: 7.7 times as large on 5 values (mark 50%). This missed our marks. Films switch by nuclei and moving walls."], "members": [{"member": "n = 0 (Hf32O64)", "r²SCAN+rVV10": 38.2, "r²SCAN": 38.5, "PBEsol": 34.8, "LDA": 37.0, "HSE06": 40.7}, {"member": "n = 1 (Hf30Al2O63)", "r²SCAN+rVV10": 35.9, "r²SCAN": 26.0, "PBEsol": 30.4, "LDA": 39.8, "HSE06": 26.7}, {"member": "n = 2 (Hf28Al4O62)", "note": "Its own record lists a doubt. Of two searches for the stress-free polar phase, before any neutral vacancy was added, the less distorted cell was kept, which lay 17% of the way to another phase or variant. The other, at 26%, was 27 meV per formula unit lower in r²SCAN+rVV10. The structure found as the free path's top lies no higher than an end of its path in r²SCAN (-9.7 meV per formula unit) and PBEsol (-5.9 meV per formula unit), so it's no top there, and isn't given as a barrier. On the free path HSE06 has only a point at the r²SCAN+rVV10 top, and is much lower there. Its own top may lie elsewhere on that path and be higher.", "r²SCAN+rVV10": 7.6, "LDA": 6.3, "HSE06": 1.4}], "agreement": {"margin": 2.0, "all methods": {"on_each_member's_sign": {"agree": 2, "disagree": 0, "too_close_to_tell": 1}, "on_each_pair's_order": {"agree": 2, "disagree": 1}}, "LDA against r²SCAN+rVV10": {"on_each_member's_sign": {"agree": 3, "disagree": 0}, "on_each_pair's_order": {"agree": 2, "disagree": 1}, "mean_difference": 0.467, "mean_absolute_difference_as_percent_of_the_mean_size": 7.8, "mean_absolute_difference_in_changes_between_members_as_percent_of_their_mean_size": 17.0}, "HSE06 against r²SCAN+rVV10": {"on_each_member's_sign": {"agree": 2, "disagree": 0, "too_close_to_tell": 1}, "on_each_pair's_order": {"agree": 3, "disagree": 0}, "mean_difference": -4.3, "mean_absolute_difference_as_percent_of_the_mean_size": 21.9, "mean_absolute_difference_in_changes_between_members_as_percent_of_their_mean_size": 38.2}, "r²SCAN against r²SCAN+rVV10": {"on_each_member's_sign": {"agree": 2, "disagree": 0}, "on_each_pair's_order": {"agree": 1, "disagree": 0}, "mean_difference": -4.8, "mean_absolute_difference_as_percent_of_the_mean_size": 13.8, "mean_absolute_difference_in_changes_between_members_as_percent_of_their_mean_size": 443.5}, "PBEsol against r²SCAN+rVV10": {"on_each_member's_sign": {"agree": 2, "disagree": 0}, "on_each_pair's_order": {"agree": 1, "disagree": 0}, "mean_difference": -4.45, "mean_absolute_difference_as_percent_of_the_mean_size": 12.0, "mean_absolute_difference_in_changes_between_members_as_percent_of_their_mean_size": 91.3}}}, {"quantity": "the polarisation that reverses by the tetragonal structure, in μC/cm²", "methods_and_checks": ["DFT, from structures that the learned potential PET-MAD proposed. Each semilocal functional has its own relaxations, and any other method is a single point on those of r²SCAN+rVV10. A film is a bulk cell, strained from its own composition's stress-free polar phase. The nearest checks against measurements follow, for r²SCAN+rVV10. The polarisation by the tetragonal route, against spontaneous ones inferred from Y-doped HfO2 films: 12% off on 3 values (mark 20%). This met our marks. That polarisation, against √3 times the remanent one of (111) HfO2 films with Ce, Y or Zr: 2.1 times as large on 5 values (mark 20%); the changes are 46% off; 2 of 2 go the right way. This missed our marks. A remanent value counts only the part of a film that is polar and switches."], "members": [{"member": "n = 0 (Hf32O64)", "r²SCAN+rVV10": 54.0, "r²SCAN": 52.1, "PBEsol": 54.4, "LDA": 56.8}, {"member": "n = 1 (Hf30Al2O63)", "r²SCAN+rVV10": 45.0, "r²SCAN": 42.6, "PBEsol": 45.8, "LDA": 48.7}, {"member": "n = 2 (Hf28Al4O62)", "note": "Its own record lists a doubt. Of two searches for the stress-free polar phase, before any neutral vacancy was added, the less distorted cell was kept, which lay 17% of the way to another phase or variant. The other, at 26%, was 27 meV per formula unit lower in r²SCAN+rVV10. In LDA, the reversed state of the route by the tetragonal structure relaxed to a structure nearer to the tetragonal phase.", "r²SCAN+rVV10": 33.4, "r²SCAN": 30.6, "PBEsol": 34.5}], "agreement": {"margin": 0.3, "all methods": {"on_each_member's_sign": {"agree": 3, "disagree": 0}, "on_each_pair's_order": {"agree": 3, "disagree": 0}}, "r²SCAN against r²SCAN+rVV10": {"on_each_member's_sign": {"agree": 3, "disagree": 0}, "on_each_pair's_order": {"agree": 3, "disagree": 0}, "mean_difference": -2.37, "mean_absolute_difference_as_percent_of_the_mean_size": 5.4, "mean_absolute_difference_in_changes_between_members_as_percent_of_their_mean_size": 4.4}, "PBEsol against r²SCAN+rVV10": {"on_each_member's_sign": {"agree": 3, "disagree": 0}, "on_each_pair's_order": {"agree": 3, "disagree": 0}, "mean_difference": 0.767, "mean_absolute_difference_as_percent_of_the_mean_size": 1.7, "mean_absolute_difference_in_changes_between_members_as_percent_of_their_mean_size": 3.4}, "LDA against r²SCAN+rVV10": {"on_each_member's_sign": {"agree": 2, "disagree": 0}, "on_each_pair's_order": {"agree": 1, "disagree": 0}, "mean_difference": 3.25, "mean_absolute_difference_as_percent_of_the_mean_size": 6.6, "mean_absolute_difference_in_changes_between_members_as_percent_of_their_mean_size": 10.0}}}, {"quantity": "the polarisation that reverses across the cation planes, in μC/cm²", "methods_and_checks": ["DFT, from structures that the learned potential PET-MAD proposed. Each semilocal functional has its own relaxations, and any other method is a single point on those of r²SCAN+rVV10. A film is a bulk cell, strained from its own composition's stress-free polar phase. The nearest checks against measurements follow, for r²SCAN+rVV10. The polarisation by the tetragonal route, against spontaneous ones inferred from Y-doped HfO2 films: 12% off on 3 values (mark 20%). This met our marks. That polarisation, against √3 times the remanent one of (111) HfO2 films with Ce, Y or Zr: 2.1 times as large on 5 values (mark 20%); the changes are 46% off; 2 of 2 go the right way. This missed our marks. A remanent value counts only the part of a film that is polar and switches."], "members": [{"member": "n = 0 (Hf32O64)", "r²SCAN+rVV10": 68.1, "r²SCAN": 69.3, "PBEsol": 67.7, "LDA": 67.4}, {"member": "n = 1 (Hf30Al2O63)", "r²SCAN+rVV10": 72.4, "r²SCAN": 74.0, "PBEsol": 71.4, "LDA": 70.6}, {"member": "n = 2 (Hf28Al4O62)", "note": "Its own record lists a doubt. Of two searches for the stress-free polar phase, before any neutral vacancy was added, the less distorted cell was kept, which lay 17% of the way to another phase or variant. The other, at 26%, was 27 meV per formula unit lower in r²SCAN+rVV10. In r²SCAN, the reversed state of the route across the cation planes relaxed to a structure nearer to the monoclinic phase. In PBEsol, the reversed state of the route across the cation planes relaxed to a structure nearer to the monoclinic phase. In LDA, the reversed state of the route across the cation planes relaxed to a structure nearer to the monoclinic phase.", "r²SCAN+rVV10": 87.0}], "agreement": {"margin": 0.3, "all methods": {"on_each_member's_sign": {"agree": 2, "disagree": 0}, "on_each_pair's_order": {"agree": 1, "disagree": 0}}, "r²SCAN against r²SCAN+rVV10": {"on_each_member's_sign": {"agree": 2, "disagree": 0}, "on_each_pair's_order": {"agree": 1, "disagree": 0}, "mean_difference": 1.4, "mean_absolute_difference_as_percent_of_the_mean_size": 2.0, "mean_absolute_difference_in_changes_between_members_as_percent_of_their_mean_size": 9.3}, "PBEsol against r²SCAN+rVV10": {"on_each_member's_sign": {"agree": 2, "disagree": 0}, "on_each_pair's_order": {"agree": 1, "disagree": 0}, "mean_difference": -0.7, "mean_absolute_difference_as_percent_of_the_mean_size": 1.0, "mean_absolute_difference_in_changes_between_members_as_percent_of_their_mean_size": 14.0}, "LDA against r²SCAN+rVV10": {"on_each_member's_sign": {"agree": 2, "disagree": 0}, "on_each_pair's_order": {"agree": 1, "disagree": 0}, "mean_difference": -1.25, "mean_absolute_difference_as_percent_of_the_mean_size": 1.8, "mean_absolute_difference_in_changes_between_members_as_percent_of_their_mean_size": 25.6}}}]}